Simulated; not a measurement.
{"formula": "SrCu2InS4", "space_group": "I-42m", "property": "plasma frequency and Fermi velocity", "method": {"name": "r²SCAN", "program": "The DFT code and BoltzTraP2 26.3.1", "known_error": "In our tests on 28 metals, its plasma frequencies missed the measured ones by 13% in the median and were mostly too high, most of all in the magnets Fe and FeSn, at 1.7 and 2.6 times the measured."}, "notes": ["BoltzTraP2 interpolated the bands from 126 irreducible k-points. The sums over the Fermi surface are at 300 K, without spin–orbit coupling. The plasma frequency is Drude's, unscreened. All electrons are taken to have one mean free path λ, which isn't calculated. Correlations that make electrons heavier are left out."], "structure": {"cell": {"a": 6.52, "c": 7.874}, "sites": [["Sr", "2a", 0, 0, 0], ["Cu", "4d", 0, 0.5, 0.25], ["In", "2b", 0, 0, 0.5], ["S", "8i", 0.2135, 0.2135, 0.3094]], "relaxed_in": "r²SCAN", "starting_structure": "a calculated one from the Alexandria database"}, "values": {"plasma_frequency_eV": 2.2, "rms_fermi_velocity_1e5_m_per_s": 2.79, "resistivity_times_mean_free_path_1e-16_ohm_m2": 31.7, "lowest_plasma_frequency_eV": 1.17, "highest_plasma_frequency_eV": 2.57, "resistivity_times_mean_free_path_along_best_axis_1e-16_ohm_m2": 23.9, "resistivity_times_mean_free_path_along_worst_axis_1e-16_ohm_m2": 92.8}, "ground_state": {"method": "r²SCAN", "program": "dft", "energy_above_hull_meV_per_atom": 80, "magnetic_order": "none"}, "notes_on_the_results": {"notes": ["The plasma frequency is 2.57 eV in the ab plane and 1.17 along c, with a root mean square of 2.20. On their own k-mesh, these sums have 0.50 states per eV and atom at the Fermi level.", "The resistivity times λ is 23.9 × 10⁻¹⁶ Ω m² in the ab plane and 92.8 along c, with a harmonic mean of 31.7."]}, "run_times": {"this_property": ["r²SCAN single point with band energies, 2 runs (8 atoms, 7×7×7 k-mesh): 20 s (bands at 50 k-points) and 30 s (bands at 126 k-points) on 4 vCPUs (AMD EPYC).", "r²SCAN single point with band energies (8 atoms, 7×7×7 k-mesh, bands at 320 k-points): 20 s on 16 vCPUs (AMD EPYC).", "BoltzTraP2, band interpolation and Boltzmann transport, 2 runs (8 atoms, 2 bands): 2 s (50 irreducible k-points) and 3 s (126 irreducible k-points) on 4 vCPUs (AMD EPYC).", "Together these used 9.0 vCPU-minutes."]}}